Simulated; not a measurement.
{"formula": "NaTl3Ce2S6", "space_group": "C2/m", "property": "spin–orbit splittings at the band edges", "method": {"name": "r²SCAN with spin–orbit coupling", "program": "dft", "known_error": "In our tests on 11 semiconductors with no atom heavier than tellurium, r²SCAN's split-off energies were typically 5% under the measured ones (in Carrier and Wei, arXiv:cond-mat/0403409), while its gaps are usually too narrow, and its spin splittings have had only one test against measurement (Sakano et al., arXiv:1205.3005)."}, "notes": ["The bands, and so the gap, were made self-consistent with spin–orbit coupling, with no atom moved.", "The crystal has an inversion, which with time reversal keeps every level twofold, so no band's spins are split.", "Coordinates of k are in the reciprocal axes of the conventional cell.", "The remaining notes are on the crystal's structure and ground state.", "r²SCAN leaves the 4f electron of trivalent Ce at the Fermi level, which can make an insulator a metal. A partly filled 4f shell has several states in r²SCAN, and a calculation can end in one that is up to 0.1 eV per atom above the lowest.", "Without spin–orbit coupling, a narrow gap in r²SCAN+rVV10 of a compound of Sb, Te, Hg or Tl can be too wide as well as too narrow."], "caution": "The crystal's structure or ground state is in some doubt; see the notes after the results.", "structure": {"cell": {"a": 7.071, "b": 12.219, "c": 7.695, "beta": 107.37}, "sites": [["Na", "2a", 0, 0, 0], ["Tl", "2d", 0, 0.5, 0.5], ["Tl", "4h", 0, 0.1576, 0.5], ["Ce", "4g", 0, 0.3326, 0], ["S", "4i", 0.2889, 0, 0.8033], ["S", "8j", 0.2485, 0.1793, 0.2096]], "relaxed_in": "r²SCAN+rVV10", "starting_structure": "a calculated one from the Alexandria database"}, "values": {"r²SCAN_gap_without_the_coupling_eV": 0.86, "r²SCAN_gap_with_the_coupling_eV": 0.78, "valence_top_at": "zone-boundary point k = (0, 0, 0.5)", "conduction_bottom_at": "near k = (0.17, 0, −0.25)", "valence_spin_splitting_meV": 0, "valence_spin_splitting_coefficient_α_eV_Å": 0, "conduction_spin_splitting_meV": 0, "conduction_spin_splitting_coefficient_α_eV_Å": 0}, "ground_state": {"method": "r²SCAN+rVV10", "program": "dft", "energy_above_hull_meV_per_atom": 12, "magnetic_order": "none"}, "notes_on_the_results": {"notes": ["Without the coupling, neither edge is a threefold level that lies clear of the other bands, so no split-off energy is given.", "The remaining notes are on the crystal's structure and ground state.", "Its Ce comes out tetravalent, with no moment, which is doubtful in a compound without N, O, F or Cl: in our tests Ce was trivalent in all 30 such compounds that had a gap and a measured structure, though most of their formulas ask for that. So the real crystal, if it exists, may have moments on Ce, and then a narrower gap or none, whatever the method's usual error."]}, "run_times": {"this_property": ["r²SCAN single point, 2 runs (12 atoms): 13 s (30 k-points) and 30 s (135 k-points) on 4 vCPUs (Intel Xeon).", "r²SCAN single point with band energies (12 atoms, 84 k-points, bands at 135 k-points): 23 s on 16 vCPUs (Intel Xeon).", "r²SCAN single point with band energies (12 atoms, 84 k-points, bands at 26 k-points): 29 s on 4 vCPUs (Intel Xeon).", "r²SCAN+SOC single point with band energies (12 atoms, 48 k-points, with a search for the band edges over many further k-points): 9 s on 16 vCPUs (AMD EPYC).", "Together these used 13 vCPU-minutes."]}}